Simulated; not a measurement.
{"formula": "Ca3Ag2Zn", "space_group": "Cmmm", "property": "optical response and colour of a metal", "method": {"name": "r²SCAN", "program": "dft", "known_error": "In our tests on 21 metals, its reflectance near 633 nm missed the measured one by 4 percentage points in the median, but by 19 to 28 in copper, TiN and AuAl₂, and in an earlier test by 38 in VN."}, "notes": ["The spectrum is that of independent particles, without local fields or spin–orbit coupling. The free electrons' damping isn't calculated, but taken as 0.1 eV. The transitions between bands are smeared by 0.1 eV, and their lifetimes, which would smooth peaks and dips, are left out.", "A reflectance is a flat surface's at normal incidence, and the colour is that of its mirror reflection in daylight. They and ε are means over polarisations. The film is free-standing and has that mean ε, and the sunlight is AM1.5G. The sphere is far smaller than the wavelength, and a value for a range is a mean over photon energy.", "r²SCAN puts the filled d bands of Ag too high, so any transitions from them begin too low, in a true metal by some tenths of an eV.", "The lowest plasmon is taken as the first energy at which ε₁ rises through zero with an ε₂ under 2, or under 5 if that zero is sharp. The strongest peak of energy loss can lie far higher."], "values": {"unscreened_plasma_energy_of_free_electrons_eV": 5.97, "least_unscreened_plasma_energy_over_polarisations_eV": 5.69, "polarisation_of_plasmon_and_onset": "none, as they are those of the mean ε", "lowest_plasmon_eV": 7.07, "interband_onset_eV": null, "reflectance_percent": {"450 nm": 48, "550 nm": 51, "633 nm": 57, "650 nm": 59}, "permittivity_at_633_nm": {"ε1": -4.7, "ε2": 6.7}, "interband_ε2": {"0.5 eV": 22, "0.75 eV": 10, "1 eV": 5.1, "1.25 eV": 2.8, "1.5 eV": 2.8, "2 eV": 6.3, "3 eV": 5.2, "5 eV": 3.2}, "plasmonic_quality_−ε1/ε2_at_633_nm": 0.71, "colour_CIELAB": {"L*": 77, "a*": 3, "b*": 4, "C*": 5}, "sunlight_absorbed_by_an_opaque_piece_percent": 29, "daylight_through_a_10_nm_film_percent": 51, "width_of_hyperbolic_range_eV": 0.0, "absorption_of_a_small_sphere_in_water_um2_per_um3": {"400 to 700 nm": 42, "700 to 1350 nm": 6.0}, "mean_interband_ε2_from_800_to_2500_nm": 6.6}, "structure": {"cell": {"a": 5.198, "b": 15.623, "c": 3.665}, "sites": [["Ca", "2a", 0, 0, 0], ["Ca", "4i", 0, 0.3343, 0], ["Ag", "4j", 0, 0.1662, 0.5], ["Zn", "2c", 0.5, 0, 0.5]], "relaxed_in": "r²SCAN", "starting_structure": "a calculated one from the Alexandria database"}, "ground_state": {"method": "r²SCAN", "program": "dft", "energy_above_hull_meV_per_atom": 40, "magnetic_order": "none"}, "notes_on_the_results": {"notes": ["The free electrons' plasma energy is 5.97 eV (6.2 along a, 6.0 along b and 5.7 along c). The mean ε₁ first rises through zero at 4.15 eV, but with an ε₂ of 3.4 that is too damped to count as a plasmon. With such a loss a zero counts only if its width is under a fifth of its energy, and this one's width is 2.44 eV. The lowest zero that is sharp, or has little loss, is the plasmon at 7.07 eV. By axis, the lowest plasmons are: none under 8 eV (a zero at 4.19 eV is too damped) along a, 7.06 eV (a zero at 5.72 eV is too damped) along b and 7.05 eV (a zero at 4.06 eV is too damped) along c.", "Up to 8 eV, the mean ε₂ of the transitions between bands has local peaks of 6.4 at 2.4 eV and 4.3 at 4.6 eV. It is already over 1 at 0.3 eV, the lowest energy that is looked at, so no onset is given. A clear window, in which it stays under 1 just above the plasmon, is looked for only where the plasmon lies under 5 eV.", "Between 0.5 and 5 eV, a small sphere of it in water absorbs with its most prominent peak at 3.76 eV, where its cross-section for each volume is 89 μm² per μm³ and ε is −1.5 + 3.0i for the polarisation that absorbs most. The sphere's plasmon needs ε₁ near −3.5 and a small ε₂.", "From 4.06 eV to 4.52 eV, ε₁ is negative for one polarisation and positive for another, and that is the widest of several such stretches. But to count as hyperbolic it has to be larger in size than ε₂ in both, and no such range is 0.05 eV wide. Within that stretch it comes nearest at 4.14 eV, where ε is −0.14 + 3.3i along a, −0.40 + 3.4i along b and 0.40 + 3.3i along c."]}, "run_times": {"this_property": ["r²SCAN single point with independent-particle optics (6 atoms, 384 k-points, 192-point k-mesh for the optics, 99 bands, k·p interpolation between the k-points): 59 s on 4 vCPUs (AMD EPYC)."]}}